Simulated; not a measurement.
{"formula": "LaTe3", "space_group": "Cmcm", "property": "the elastic constants, and the bulk, shear and Young's moduli, in a hybrid", "method": {"name": "small strains in a hybrid, starting from the crystal as relaxed in r²SCANh", "program": "dft", "run_in": "r²SCANh", "as_run": ["The DFT code strained the relaxed crystal in r²SCANh. Its stresses are corrected for a coarse k-mesh by runs of r²SCAN. r²SCAN has next to no gap there, so a second coarse mesh checks that correction. With unscreened exchange a metal's shear constants may be further off."], "by_quantity": ["bulk modulus: r²SCANh, Hill's mean"], "in_general": "The crystal is strained slightly along each independent direction, in the hybrid that relaxed it and its own magnetic order. Each cell's atoms are relaxed on a coarse k-mesh, and r²SCAN's change of stress on a fine one corrects for that, except in a magnetic or correlated insulator, or where a strain nearly closes r²SCAN's gap. The moduli are Hill's means at 0 K. The DFT code relaxes the crystal and each strained cell's atoms, and gives the stresses. Our own scripts combine them and fit the constants.", "caveats": ["Those differ slightly, which adds to the error of any difference between the runs, and can by itself fail a check."]}, "caution": "Some of these results are doubtful; see the notes after them.", "structure": {"cell": {"a": 4.446, "b": 27.066, "c": 4.416}, "sites": [["La", "4c", 0, 0.1703, 0.25], ["Te", "4c", 0, 0.2951, 0.25], ["Te", "4c", 0, 0.5742, 0.25], ["Te", "4c", 0, 0.9264, 0.25]], "relaxed_in": "r²SCANh", "starting_structure": "a calculated one from the Materials Project"}, "values": {"bulk_modulus_in_GPa": 33, "shear_modulus_in_GPa": 20, "Young's_modulus_in_GPa": 50}, "notes_on_the_results": {"notes": ["The DFT code strained the relaxed crystal in r²SCANh. Its stresses are corrected for a coarse k-mesh by runs of r²SCAN. r²SCAN has next to no gap there, so a second coarse mesh checks that correction. With unscreened exchange a metal's shear constants may be further off.", "Elastic constants in GPa (atoms relaxed under strains of about 2%, x along a and y in the plane of a and b): C₁₁ = 95.3, C₁₂ = 8.0, C₁₃ = 52.1, C₂₂ = 35.0, C₂₃ = 7.1, C₃₃ = 94.6, C₄₄ = 9.8, C₅₅ = 49.2, C₆₆ = 9.8.", "A polycrystal, by Hill's mean: bulk modulus 33.4 GPa, shear modulus 20.0 GPa, Young's modulus 50.0 GPa, Poisson's ratio 0.25. The crystal is so anisotropic that the mean is only a rough guide, since Reuss's and Voigt's bounds put the bulk modulus between 26.9 and 39.9 GPa and the shear modulus between 15.7 and 24.3 GPa.", "A strain moves atoms by up to 0.11 Å, so a constant may depend on the strain's size.", "With 100 k-points on the coarse mesh in place of 60, the bulk and shear moduli are 33.3 and 20.1 GPa, and single strains' stiffnesses move by up to 3%.", "Held at r²SCANh's lattice and not its own, and with its atoms relaxed, r²SCAN gives a bulk modulus of 34.6 GPa and a shear modulus of 19.6 GPa."], "on_the_method": {"caveats": ["With 100 k-points on the coarse mesh in place of 60, the bulk and shear moduli are 33.3 and 20.1 GPa, and single strains' stiffnesses move by up to 3%."]}}, "run_times": {"this_calculation": ["r²SCAN relaxation in a fixed cell for the elastic constants, 7 runs (8 atoms, 15×15×15 k-mesh): from 3.4 min (4 steps) to 6.9 min (5 steps) on 16 vCPUs (AMD EPYC), summing to 39 min.", "r²SCANh relaxation in a fixed cell for the elastic constants, 6 runs (8 atoms, 60 k-points): from 4.8 min (3 steps) to 8.6 min (5 steps) on 16 vCPUs (AMD EPYC), summing to 42 min.", "r²SCAN single point for the elastic constants, 12 runs (8 atoms): from 8 s (60 k-points) to 15 s (100 k-points) on 4 vCPUs (Intel Xeon), summing to 2.3 min.", "r²SCAN single point for the elastic constants, 6 runs (8 atoms, 15×15×15 k-mesh): 72 s to 2.0 min each on 16 vCPUs, summing to 9.3 min.", "r²SCANh single point for the elastic constants, 3 runs (8 atoms, 100 k-points): 2.2 to 4.4 min each on 32 vCPUs (Intel Xeon), summing to 9.1 min.", "r²SCANh single point for the elastic constants, 3 runs (8 atoms, 100 k-points): 4.5 to 5.8 min each on 16 vCPUs (AMD EPYC), summing to 16 min.", "Together these used 33 vCPU-hours."]}}